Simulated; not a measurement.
{"formula": "Cs2NaYBr6", "space_group": "Fm-3m", "property": "spin–orbit splittings at the band edges", "method": {"name": "r²SCAN with spin–orbit coupling", "program": "dft", "known_error": "In our tests on 11 semiconductors with no atom heavier than tellurium, r²SCAN's split-off energies were typically 5% under the measured ones (in Carrier and Wei, arXiv:cond-mat/0403409), while its gaps are usually too narrow, and its spin splittings have had only one test against measurement (Sakano et al., arXiv:1205.3005)."}, "notes": ["The bands, and so the gap, were made self-consistent with spin–orbit coupling, with no atom moved.", "The crystal has an inversion, which with time reversal keeps every level twofold, so no band's spins are split.", "The remaining notes are on the crystal's structure and ground state.", "The gap of a halide in r²SCAN+rVV10 is typically 25 to 35% too narrow, by our tests."], "structure": {"cell": {"a": 11.211}, "sites": [["Cs", "8c", 0.25, 0.25, 0.25], ["Na", "4a", 0, 0, 0], ["Y", "4b", 0.5, 0.5, 0.5], ["Br", "24e", 0.2532, 0, 0]], "relaxed_in": "r²SCAN+rVV10", "starting_structure": "a measured one from the Crystallography Open Database"}, "values": {"r²SCAN_gap_without_the_coupling_eV": 4.71, "r²SCAN_gap_with_the_coupling_eV": 4.6, "valence_top_at": "Γ", "conduction_bottom_at": "Γ", "valence_spin_splitting_meV": 0, "valence_spin_splitting_coefficient_α_eV_Å": 0, "conduction_split_off_energy_eV": 0.058, "conduction_spin_splitting_meV": 0, "conduction_spin_splitting_coefficient_α_eV_Å": 0}, "ground_state": {"method": "r²SCAN+rVV10", "program": "dft", "energy_above_hull_meV_per_atom": 0, "magnetic_order": "none"}, "notes_on_the_results": {"notes": ["Without the coupling, the valence edge at Γ is a threefold level. With it, the second pair of levels there lies under 1 meV lower than the first, and the third 174 meV lower. The closest fit to one threefold level has a split-off energy of 174 meV. That doesn't count as a value, since without the coupling another level lies only 254 meV beyond it, and may be among those pairs.", "Without the coupling, the conduction edge at Γ is a threefold level. With it, the edge there is fourfold, counting spins, and a twofold level lies 58 meV higher, which is the split-off energy."]}, "run_times": {"this_property": ["r²SCAN single point, 2 runs (10 atoms): 7 s (3×3×3 k-mesh) and 9 s (5×5×5 k-mesh) on 4 vCPUs (AMD EPYC).", "r²SCAN single point with band energies, 2 runs (10 atoms, 3×3×3 k-mesh): 7 s (bands at 2 k-points) and 9 s (bands at 20 k-points) on 4 vCPUs (AMD EPYC).", "r²SCAN+SOC single point with band energies (10 atoms, 3×3×3 k-mesh, with a search for the band edges over many further k-points): 7 s on 16 vCPUs (AMD EPYC).", "Together these used 4.0 vCPU-minutes."]}}